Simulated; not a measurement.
{"material": "amorphous SiO₂/largely crystalline HfO₂ with an oxide layer of 50% Ca and 50% Mg", "family": "dipole layers between amorphous silica and largely crystalline hafnia", "design": {"dopant": "Mg", "codopant": "Ca", "share": 50}, "added_cations_1e14_per_cm2": {"Ca": 3.63, "Mg": 3.63}, "method": "Learned potentials made this structure. NEP89 quenched the two films, and PET-MAD relaxed them, and then, with every mass set to 25 u, melted the middle of the stack at 5000 K, held it at 3200 K for 4.5 ps, cooled it to 1400 K in 9 ps and then to 100 K, and relaxed it. r²SCAN at 500 eV (PAW, Γ point, dipole correction) then relaxed it for up to 12 steps, towards 0.12 eV/Å. Atoms tagged 0 stayed where the potentials put them, and those tagged 2 moved as one body. The undoped stacks' and crystalline oxides' values were calculated beforehand in the DFT code, with the same PAW files. A threshold shift is the vacuum step of a blank, which is the same stack with a layer of HfO₂, less this stack's.", "check_against_measurements": "This method missed its check: for six elements, differences between mean shifts were 0.32 V off, where 0.25 was allowed and predicting no change gives 0.44. That supports a large change's direction, and not its size. The other quantities are unchecked. No measured shift was compared for Ca.", "limits": "There is no silicon channel, gate metal or fixed charge, and the layer was put at the interface by hand. The potentials have no explicit long-range electrostatics. PET-MAD's energies favour large dipoles more than r²SCAN's do, so it probably exaggerates differences between layers. The slab's free faces can set its gap. The melt's height is fixed by an assumed volume for each oxide, which the added thickness mostly repeats.", "note": "This is one small glass. Its step scatters from glass to glass by 0.6 to 1.2 V, depending on the layer, so only the mean of many is a prediction. A state's shares are as the DFT code divides it among the atoms, and another division would give other shares.", "zero_of_the_shifts": "The blank only adds HfO₂ to HfO₂, which should shift nothing, yet its vacuum step lies 0.26 ± 0.05 V from that of the stack with no layer, for an unknown cause. So the zero of these shifts is unsure by about that much, and those from the blank were mostly more negative than the measured ones.", "threshold_shift_of_all_cells_V": {"mean": -0.598, "standard_error": 0.076, "cells": 128, "mean_from_the_stack_with_no_layer": -0.333}, "r2SCAN": {"vacuum_step_hafnia_less_silica_eV": -1.111, "slab_gap_eV": 4.397, "highest_filled_state_shares": {"Si": 0.0, "O": 0.95, "Hf": 0.04, "Ca": 0.0, "Mg": 0.0}, "lowest_empty_state_shares": {"Si": 0.07, "O": 0.56, "Hf": 0.23, "Ca": 0.05, "Mg": 0.1}, "threshold_shift_V": -0.972, "largest_force_left_eV_per_angstrom": 0.062, "dopants": {"Ca": {"effective_coordination_number": 4.73, "oxygen_bond_angstrom": 2.343, "share_of_its_oxygens_on_Si": 0.52, "share_of_its_oxygens_on_Hf": 0.62}, "Mg": {"effective_coordination_number": 4.4, "oxygen_bond_angstrom": 2.063, "share_of_its_oxygens_on_Si": 0.62, "share_of_its_oxygens_on_Hf": 0.44}}, "Si_O_Si_bridges": 42, "oxygens_on_one_Si": 12, "O_O_bonds": 0}, "structure_from_the_learned_potentials": {"cell_angstrom": [10.5, 10.5, 28.0], "elements": "Si Si Si O O Si O Si O O O O O Si O Si O Si O O O Si O O Si O O O O O Si Si Si O Si Si O Si O O O O Si O Si O O O O O Si Si O O O Si Si O O O Si O O Si O O O O O O O O Hf O O O Hf O O O O O O O O O O O Hf Hf O O O O Hf O Hf Hf Hf Hf Hf O O O O Hf O Hf O Hf Hf O O O O Hf O O Hf O Hf Hf Hf O O Hf Hf O Hf Hf O O O O Hf O O O O O O O O O Ca Mg Ca O Mg Ca O Ca O O O O O O Mg Mg", "tags": "1000001001111010101000100000111111001100000110100011111111101111011010001222122122122221111112211121212112121222112111222112211122122121112212211111111111111111", "positions_angstrom": [[6.163, 6.453, 10.965], [4.351, 6.326, 8.662], [2.448, 8.462, 7.813], [2.838, 4.144, 5.973], [7.627, 9.33, 5.115], [5.653, 1.527, 7.562], [5.284, 0.591, 8.801], [7.677, 0.293, 5.81], [6.146, 0.677, 6.243], [2.255, 0.737, 12.546], [0.791, 7.741, 13.956], [4.548, 6.223, 10.339], [4.086, 7.18, 12.929], [7.079, 5.138, 5.916], [9.158, 8.361, 12.628], [1.261, 4.443, 6.223], [0.555, 3.601, 10.665], [0.442, 7.311, 6.164], [4.124, 9.302, 10.609], [1.574, 8.473, 6.43], [0.241, 3.421, 5.422], [9.214, 2.897, 5.738], [9.464, 4.812, 12.344], [8.537, 1.519, 5.079], [8.112, 7.9, 5.745], [5.745, 7.101, 8.504], [7.882, 7.853, 7.366], [10.353, 6.924, 7.615], [9.166, 4.309, 9.522], [0.566, 2.416, 13.586], [0.077, 7.44, 9.166], [8.995, 0.978, 10.951], [10.026, 8.739, 13.989], [0.604, 6.069, 9.878], [7.291, 6.694, 8.356], [4.309, 4.074, 6.652], [2.6, 5.707, 16.979], [8.33, 8.615, 11.255], [3.362, 9.729, 8.161], [4.557, 2.524, 6.964], [8.149, 4.062, 5.354], [8.451, 0.153, 7.228], [8.473, 1.536, 8.096], [9.318, 8.114, 9.99], [4.001, 10.432, 9.524], [7.405, 5.312, 7.507], [1.361, 8.431, 9.088], [3.285, 7.091, 7.727], [7.002, 2.208, 8.166], [9.685, 7.836, 5.311], [4.544, 7.996, 14.249], [9.349, 3.831, 11.107], [7.407, 6.134, 9.895], [3.055, 3.385, 11.971], [8.533, 2.455, 11.462], [0.688, 0.944, 12.996], [4.778, 0.682, 14.08], [9.283, 1.148, 9.399], [4.32, 9.622, 13.83], [4.376, 4.826, 8.086], [3.336, 1.811, 11.782], [6.871, 7.901, 11.439], [6.091, 5.456, 12.224], [0.281, 4.561, 9.304], [0.984, 4.418, 7.843], [3.315, 1.277, 10.24], [6.053, 7.902, 14.791], [9.368, 2.627, 7.336], [8.01, 10.211, 11.154], [7.318, 6.586, 5.181], [1.026, 5.926, 5.585], [5.529, 4.662, 5.726], [1.339, 9.635, 18.857], [3.915, 6.37, 21.098], [6.402, 1.123, 22.858], [3.915, 9.869, 21.1], [6.73, 2.795, 18.779], [6.445, 6.37, 20.901], [1.198, 6.366, 20.922], [5.365, 4.465, 19.332], [6.401, 4.621, 22.855], [3.603, 1.116, 22.918], [5.251, 1.16, 19.138], [8.842, 8.117, 22.921], [1.157, 4.616, 22.878], [6.402, 8.126, 22.851], [9.172, 2.863, 21.106], [7.82, 4.478, 18.623], [6.62, 9.808, 18.774], [1.606, 6.399, 15.274], [5.396, 8.184, 19.269], [2.617, 4.669, 19.221], [3.34, 7.677, 15.313], [6.444, 9.877, 20.897], [2.454, 6.367, 22.501], [5.344, 6.118, 17.39], [1.378, 6.367, 18.71], [8.97, 4.427, 16.718], [10.289, 1.114, 21.401], [9.315, 1.044, 17.751], [7.695, 9.868, 22.486], [2.803, 2.786, 17.476], [1.199, 9.868, 20.92], [0.105, 4.944, 15.637], [0.559, 7.202, 16.952], [2.454, 2.865, 22.501], [8.973, 8.52, 15.195], [10.286, 4.614, 21.404], [8.348, 6.367, 17.103], [7.695, 6.367, 22.488], [2.454, 9.867, 22.502], [9.171, 9.865, 21.104], [10.447, 8.035, 19.253], [2.79, 10.48, 17.86], [6.446, 2.866, 20.898], [1.254, 3.091, 18.837], [3.808, 1.362, 15.218], [7.901, 1.078, 19.192], [7.694, 2.864, 22.487], [3.602, 8.117, 22.917], [5.033, 4.619, 21.382], [4.072, 4.544, 17.79], [6.816, 6.316, 18.703], [1.199, 2.861, 20.919], [3.917, 2.868, 21.102], [9.295, 8.189, 17.332], [4.206, 1.137, 17.241], [0.058, 4.686, 19.133], [5.032, 8.121, 21.38], [5.034, 1.119, 21.381], [0.034, 9.934, 17.346], [1.158, 8.118, 22.878], [8.841, 4.614, 22.919], [2.509, 7.984, 18.928], [10.288, 8.117, 21.403], [2.287, 5.029, 13.934], [0.285, 1.162, 19.278], [8.021, 9.989, 17.127], [1.158, 1.118, 22.878], [8.844, 1.113, 22.92], [7.715, 4.282, 15.201], [9.172, 6.366, 21.109], [3.601, 4.618, 22.916], [7.833, 8.13, 18.813], [2.753, 8.841, 12.142], [3.992, 5.213, 12.553], [1.562, 3.115, 15.47], [5.408, 2.969, 17.101], [1.166, 4.054, 12.584], [4.109, 8.079, 17.391], [6.299, 0.823, 14.678], [7.8, 5.955, 13.727], [10.495, 2.726, 17.206], [10.402, 0.617, 11.622], [4.691, 1.452, 12.642], [5.44, 9.981, 17.054], [7.977, 2.423, 17.013], [0.161, 10.264, 13.992], [6.738, 2.624, 15.513], [6.918, 9.544, 15.509]]}, "structure_after_r2SCAN": {"cell_angstrom": [10.5, 10.5, 28.0], "elements": "Si Si Si O O Si O Si O O O O O Si O Si O Si O O O Si O O Si O O O O O Si Si Si O Si Si O Si O O O O Si O Si O O O O O Si Si O O O Si Si O O O Si O O Si O O O O O O O O Hf O O O Hf O O O O O O O O O O O Hf Hf O O O O Hf O Hf Hf Hf Hf Hf O O O O Hf O Hf O Hf Hf O O O O Hf O O Hf O Hf Hf Hf O O Hf Hf O Hf Hf O O O O Hf O O O O O O O O O Ca Mg Ca O Mg Ca O Ca O O O O O O Mg Mg", "tags": "1000001001111010101000100000111111001100000110100011111111101111011010001222122122122221111112211121212112121222112111222112211122122121112212211111111111111111", "positions_angstrom": [[6.274, 6.415, 11.003], [4.351, 6.326, 8.662], [2.448, 8.462, 7.813], [2.838, 4.144, 5.973], [7.627, 9.33, 5.115], [5.653, 1.527, 7.562], [5.376, 0.5, 8.752], [7.677, 0.293, 5.81], [6.146, 0.677, 6.243], [2.557, 0.531, 12.542], [1.268, 7.589, 13.737], [4.643, 6.13, 10.342], [4.514, 7.029, 12.772], [7.079, 5.138, 5.916], [9.464, 8.139, 12.53], [1.261, 4.443, 6.223], [0.716, 3.571, 10.642], [0.442, 7.311, 6.164], [4.284, 9.133, 10.509], [1.574, 8.473, 6.43], [0.241, 3.421, 5.422], [9.214, 2.897, 5.738], [9.696, 4.744, 12.388], [8.537, 1.519, 5.079], [8.112, 7.9, 5.745], [5.745, 7.101, 8.504], [7.882, 7.853, 7.366], [10.353, 6.924, 7.615], [9.234, 4.243, 9.608], [0.896, 2.236, 13.562], [0.119, 7.416, 9.156], [9.201, 0.912, 10.982], [10.426, 8.487, 13.821], [0.651, 6.052, 9.866], [7.291, 6.694, 8.356], [4.309, 4.074, 6.652], [3.172, 5.317, 16.696], [8.493, 8.53, 11.284], [3.362, 9.729, 8.161], [4.557, 2.524, 6.964], [8.149, 4.062, 5.354], [8.451, 0.153, 7.228], [8.473, 1.536, 8.096], [9.363, 8.102, 9.935], [4.121, 10.309, 9.486], [7.405, 5.312, 7.507], [1.391, 8.414, 9.089], [3.285, 7.091, 7.727], [7.002, 2.208, 8.166], [9.685, 7.836, 5.311], [5.016, 7.82, 14.084], [9.525, 3.758, 11.171], [7.476, 6.165, 9.873], [3.306, 3.168, 11.923], [8.772, 2.366, 11.582], [0.975, 0.786, 12.907], [5.283, 0.481, 13.887], [9.262, 1.122, 9.409], [4.799, 9.43, 13.677], [4.376, 4.826, 8.086], [3.605, 1.61, 11.74], [7.029, 7.841, 11.522], [6.339, 5.281, 12.142], [0.331, 4.537, 9.32], [0.984, 4.418, 7.843], [3.435, 1.124, 10.204], [6.525, 7.677, 14.626], [9.368, 2.627, 7.336], [8.253, 10.142, 11.319], [7.318, 6.586, 5.181], [1.026, 5.926, 5.585], [5.529, 4.662, 5.726], [1.99, 9.328, 18.653], [4.619, 6.07, 20.897], [7.106, 0.824, 22.656], [4.619, 9.57, 20.899], [7.393, 2.506, 18.572], [7.148, 6.07, 20.699], [1.901, 6.066, 20.72], [6.037, 4.176, 19.117], [7.105, 4.321, 22.654], [4.306, 0.816, 22.717], [5.926, 0.867, 18.933], [9.546, 7.818, 22.72], [1.86, 4.317, 22.676], [7.106, 7.826, 22.649], [9.875, 2.563, 20.905], [8.482, 4.177, 18.414], [7.281, 9.532, 18.581], [2.126, 6.213, 15.105], [6.064, 7.898, 19.054], [3.288, 4.398, 19.02], [3.832, 7.498, 15.169], [7.148, 9.577, 20.695], [3.158, 6.067, 22.3], [5.958, 5.838, 17.189], [2.025, 6.058, 18.515], [9.554, 4.146, 16.493], [10.993, 0.815, 21.2], [9.975, 0.766, 17.542], [8.399, 9.568, 22.284], [3.45, 2.471, 17.331], [1.902, 9.568, 20.719], [0.66, 4.708, 15.416], [1.148, 6.907, 16.783], [3.157, 2.566, 22.299], [9.455, 8.167, 15.063], [10.99, 4.315, 21.202], [8.933, 6.086, 16.92], [8.398, 6.068, 22.286], [3.157, 9.567, 22.3], [9.875, 9.566, 20.903], [11.111, 7.738, 19.062], [3.461, 10.159, 17.679], [7.15, 2.566, 20.697], [1.902, 2.798, 18.645], [4.376, 1.162, 15.066], [8.588, 0.808, 18.996], [8.398, 2.564, 22.286], [4.306, 7.817, 22.716], [5.737, 4.32, 21.18], [4.712, 4.257, 17.588], [7.448, 6.024, 18.499], [1.903, 2.561, 20.718], [4.621, 2.568, 20.901], [9.894, 7.903, 17.174], [4.84, 0.854, 17.065], [0.726, 4.397, 18.962], [5.736, 7.821, 21.178], [5.738, 0.82, 21.18], [0.671, 9.628, 17.147], [1.862, 7.819, 22.677], [9.544, 4.314, 22.718], [3.159, 7.668, 18.696], [10.991, 7.818, 21.202], [2.728, 4.872, 13.728], [0.963, 0.864, 19.062], [8.653, 9.713, 16.947], [1.862, 0.819, 22.677], [9.548, 0.814, 22.718], [8.226, 4.056, 15.054], [9.876, 6.067, 20.908], [4.305, 4.319, 22.715], [8.486, 7.846, 18.656], [3.041, 8.642, 12.157], [4.278, 5.016, 12.373], [2.205, 2.941, 15.302], [6.042, 2.685, 16.903], [1.428, 3.901, 12.548], [4.767, 7.831, 17.2], [6.832, 0.588, 14.416], [8.063, 5.835, 13.712], [11.138, 2.475, 17.02], [10.696, 0.595, 11.497], [5.032, 1.241, 12.466], [6.09, 9.72, 16.843], [8.613, 2.111, 16.775], [0.411, 10.062, 13.831], [7.34, 2.35, 15.301], [7.474, 9.314, 15.332]]}, "run_times": ["melt and quench of 2 cells with the learned potential PET-MAD, 64 runs (160 atoms): 2,110 to 10,808 s each on 4 vCPUs (AMD EPYC, Intel Xeon).", "r²SCAN relaxation, 128 runs (160 atoms): 82 to 822 s each on 16 vCPUs (AMD EPYC, Intel Xeon).", "HSE06 single point, 4 runs (160 atoms): 378 to 899 s each on 16 vCPUs (AMD EPYC, Intel Xeon)."]}